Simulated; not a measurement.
{"formula": "SrHo2CuO5", "space_group": "Pnma", "property": "orbital make-up of the electronic states", "method": {"name": "r²SCAN+U (U = 3 eV on Cu), with Löwdin's projections of the states", "program": "our DFT code", "known_error": "In our tests on eleven compounds of Cr to Ni, VASP's U, which acts on other orbitals than our DFT code's, gave the d states 1 to 9 points more of the valence edge, in one made the lowest empty state another band's, and moved the d states' centre up by up to 0.4 eV and the anion's p down by up to 0.6 in the five where those were compared, while another choice of orbitals often changes a share by 10 to 60% of itself."}, "notes": ["Our DFT code projects the states on free atoms' orbitals, made orthogonal by Löwdin's method, and our own script averages over energy, so counts and shares are approximate.", "A shell's centre is the mean energy of the middle 80% of its filled states, over all its element's atoms, and its marks are the means around their 10% and 90% points. Its count includes its share of the bonds, so a formally empty shell has one too.", "What a shell has below the lowest energy that is counted, as in the 2s bands of N, O and F, is left out, so its count can be short.", "Energies are from the valence-band top, and states are counted down to −12 eV. A shell may have gaps between its marks, so its centre is a mean and needn't be a level. Weight in a distant band can pull a mark far out, and the centre too.", "The U lowers the filled states of the shell that it acts on and raises the empty ones, so these figures depend on its size.", "The shares of the highest filled and the lowest empty state are means over any states that are degenerate with them. Those within 0.3 eV can differ, since a flatter band nearby can outweigh that state.", "The rest of the states lies in shells that aren't named, such as most elements' outer s, or in no orbital, as between the atoms. Most metals' empty p shells aren't projected on, so their neighbours' counts and shares take in part of that weight.", "The empty d shell of Sr is projected on for the shares, and not for the counts.", "The d shells of Sr and Ho are wide enough to take in part of the neighbours' states, so their weight in the filled states can be too high.", "The remaining notes are on the crystal's structure and ground state.", "Ho is calculated as trivalent, with its 4f electrons held in the core, so their moment and levels are left out. Its PAW file is pslibrary's, regenerated with an added f projector that was set by agreement with VASP.", "In our tests on ten oxides and oxychlorides of divalent Cu, the gap in r²SCAN with a U missed measured ones by 0.4 eV on average, and was from 1.0 too narrow to 0.4 too wide.", "r²SCAN+U can choose the wrong magnetic order, or give one to a crystal that really has none."], "caution": "The crystal's structure or ground state is in some doubt; see the notes after the results.", "values": {"filled_shells": {"Ho 5d": {"electrons_per_atom": 1.3, "centre_eV": -2.86, "lower_mark_eV": -4.6, "upper_mark_eV": -1.2}, "Cu 3d": {"electrons_per_atom": 9.2, "centre_eV": -3.56, "lower_mark_eV": -5.2, "upper_mark_eV": -1.1}, "O 2p": {"electrons_per_atom": 5.1, "centre_eV": -2.1, "lower_mark_eV": -4.2, "upper_mark_eV": -0.5}}, "shares_within_0.3_eV_of_the_valence_band_top_percent": {"O 2p": 74, "Cu 3d": 19, "Ho 5d": 3, "Sr 4d": 1, "the rest": 4}, "shares_within_0.3_eV_of_the_conduction_band_bottom_percent": {"Cu 3d": 60, "O 2p": 32, "Ho 5d": 3, "the rest": 5}, "shares_of_the_highest_filled_state_percent": {"O 2p": 73, "Cu 3d": 20, "Ho 5d": 3, "the rest": 4}, "shares_of_the_lowest_empty_state_percent": {"Cu 3d": 61, "O 2p": 29, "Ho 5d": 4, "the rest": 6}}, "structure": {"cell": {"a": 11.949, "b": 5.578, "c": 7.049}, "sites": [["Sr", "4c", 0.0887, 0.25, 0.0797], ["Ho", "4c", 0.2124, 0.25, 0.6161], ["Ho", "4c", 0.4266, 0.25, 0.8955], ["Cu", "4c", 0.3382, 0.25, 0.2837], ["O", "4c", 0.4046, 0.25, 0.5749], ["O", "8d", 0.0665, 0.5072, 0.6662], ["O", "8d", 0.2244, 0.0052, 0.3519]], "relaxed_in": "r²SCAN+U (U = 3 eV on Cu)", "starting_structure": "a measured one from the Crystallography Open Database"}, "ground_state": {"method": "r²SCAN+U", "program": "our DFT code", "energy_above_hull_meV_per_atom": 22, "magnetic_order_without_4f_moments": "antiferromagnetic"}, "notes_on_the_results": {"notes": ["The remaining notes are on the crystal's structure and ground state.", "The electrons with a U may settle in several states, and this is the lowest that a search found in this cell."]}, "run_times": {"this_property": ["Our DFT code, r²SCAN+U single point with density of states, 2 runs (72 atoms, 3×3×3 k-mesh, 245-point k-mesh for the density of states, spin-polarised): 8.1 to 12 min each on 16 vCPUs (AMD EPYC).", "Of these, the runs added for the analysis of the shells (methods run: r²SCAN+U) used 2.2 vCPU-hours.", "Of these, the runs added for the analysis of the band edges (methods run: r²SCAN+U) used 3.1 vCPU-hours.", "A calculation may also rest on runs that weren't added for it."]}}